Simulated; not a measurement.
{"formula": "Cr2FeAl", "space_group": "F-43m", "property": "orbital make-up of the electronic states", "method": {"name": "r²SCAN, with Löwdin's projections of the states", "program": "our DFT code", "known_error": "In our tests on 61 crystals, our DFT code and VASP agreed within 0.05 eV on a centre and 1 point on a share nine times in ten, but another choice of orbitals often changes a share by 10 to 60% of itself, and typically moves a centre by 0.1 eV, or by 0.3 for an early metal's d and 0.7 for a metal's p."}, "notes": ["Our DFT code projects the states on free atoms' orbitals, made orthogonal by Löwdin's method, and our own script averages over energy, so counts and shares are approximate.", "A shell's centre is the mean energy of the middle 80% of its filled states, over all its element's atoms, and its marks are the means around their 10% and 90% points. Its count includes its share of the bonds, so a formally empty shell has one too.", "Energies are from the valence-band top, and states are counted down to −12 eV, or −17 for Cr 3d and Al 3p. A shell may have gaps between its marks, so its centre is a mean and needn't be a level. Weight in a distant band can pull a mark far out, and the centre too.", "The shares of the highest filled and the lowest empty state are means over any states that are degenerate with them. Those within 0.3 eV can differ, since a flatter band nearby can outweigh that state.", "The rest of the states lies in shells that aren't named, such as most elements' outer s, or in no orbital, as between the atoms. Most metals' empty p shells aren't projected on, so their neighbours' counts and shares take in part of that weight.", "The remaining notes are on the crystal's structure and ground state.", "r²SCAN puts the magnetic metals Cr, Fe and Co too low in energy beside many of their compounds, so one that has been made can seem unstable, most of all where that element is among its competing phases.", "r²SCAN can choose the wrong magnetic order, or give one to a crystal that really has none."], "caution": "The crystal's structure or ground state is in some doubt; see the notes after the results.", "structure": {"cell": {"a": 5.863}, "sites": [["Cr", "4a", 0, 0, 0], ["Cr", "4c", 0.25, 0.25, 0.25], ["Fe", "4b", 0.5, 0.5, 0.5], ["Al", "4d", 0.75, 0.75, 0.75]], "relaxed_in": "r²SCAN", "starting_structure": "a calculated one from the Open Quantum Materials Database"}, "values": {"filled_shells": {"Cr 3d": {"electrons_per_atom": 5.1, "centre_eV": -2.39, "lower_mark_eV": -4.3, "upper_mark_eV": -0.8}, "Fe 3d": {"electrons_per_atom": 6.9, "centre_eV": -2.18, "lower_mark_eV": -3.8, "upper_mark_eV": -0.7}, "Al 3p": {"electrons_per_atom": 2.6, "centre_eV": -3.4, "lower_mark_eV": -5.9, "upper_mark_eV": -1.2}}, "shares_within_0.3_eV_of_the_valence_band_top_percent": {"Cr 3d": 49, "Fe 3d": 42, "Al 3p": 3, "the rest": 6}, "shares_within_0.3_eV_of_the_conduction_band_bottom_percent": {"Fe 3d": 48, "Cr 3d": 42, "Al 3p": 2, "the rest": 7}, "shares_of_the_highest_filled_state_percent": {"Cr 3d": 60, "Fe 3d": 32, "Al 3p": 1, "the rest": 7}, "shares_of_the_lowest_empty_state_percent": {"Fe 3d": 56, "Cr 3d": 23, "Al 3p": 1, "the rest": 20}, "other_spins_edge_below_the_valence_band_top_eV": 0.12, "other_spins_edge_above_the_conduction_band_bottom_eV": 0.47, "top_and_bottom_have_opposite_spins": false}, "ground_state": {"method": "r²SCAN", "program": "our DFT code", "energy_above_hull_meV_per_atom": 177, "magnetic_order": "ferrimagnetic"}, "notes_on_the_results": {"notes": ["The remaining notes are on the crystal's structure and ground state.", "Calculated moments can open a gap as narrow as this crystal's in one that is really a metal, as r²SCAN's do in TaSe₂, though a real gap may also be wider."]}, "run_times": {"this_property": ["Our DFT code, r²SCAN single point with density of states (4 atoms, 9×9×9 k-mesh, 16×16×16 k-mesh for the density of states, spin-polarised): 56 s on 4 vCPUs (Intel Xeon)."]}}